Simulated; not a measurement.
{"formula": "Ba2Ir2Si2B", "space_group": "C2/m", "property": "electric field gradients and quadrupole couplings", "method": {"name": "r²SCAN", "program": "dft", "known_error": "These runs use's own PAW data, which differ from the ground state's."}, "notes": ["The gradients are for atoms at rest. Vzz is the tensor's principal value of largest size. A coupling is the size of eQVzz/h, for the isotope's tabulated quadrupole moment Q (Stone, IAEA, INDC(NDS)-0833, 2021).", "Spin–orbit coupling is left out, which can move the gradients at and beside Ir. In our tests it moved some heavy elements' by next to nothing, and Bi's in Bi₂Se₃ by over half."], "caution": "Some of these results are doubtful; see the notes after them.", "values": {"sites": {"Ba": {"Vzz_1e21_V_per_m2": 6.23, "asymmetry": 0.87, "isotope": "137Ba", "quadrupole_coupling_size_MHz": 35.6, "highest_NQR_line_MHz": 19.9}, "Ir": {"Vzz_1e21_V_per_m2": 9.0, "asymmetry": 0.01, "Vzz_axis": "at 71° to its shortest bond (to B)", "isotope": "191Ir", "quadrupole_coupling_size_MHz": 178, "highest_NQR_line_MHz": 88.8}, "Si": {"Vzz_1e21_V_per_m2": 3.85, "asymmetry": 0.43}, "B": {"Vzz_1e21_V_per_m2": -2.64, "asymmetry": 0.1, "isotope": "11B", "quadrupole_coupling_size_MHz": 2.59, "highest_NQR_line_MHz": 1.3}}}, "structure": {"cell": {"a": 11.763, "b": 4.232, "c": 7.838, "beta": 125.04}, "sites": [["Ba", "4i", 0.4385, 0, 0.6731], ["Ir", "4i", 0.1878, 0, 0.0675], ["Si", "4i", 0.2092, 0, 0.7829], ["B", "2a", 0, 0, 0]], "relaxed_in": "r²SCAN", "starting_structure": "a calculated one from the Alexandria database"}, "ground_state": {"method": "r²SCAN", "program": "dft", "energy_above_hull_meV_per_atom": 37, "magnetic_order": "none"}, "notes_on_the_results": {"notes": ["By Löwdin's projections in the DFT code, Ir's d orbitals hold 7.97 electrons, and dxy + dx²−y² − (dxz + dyz)/2 − dz² is −0.13, with z along the axis of Vzz. These counts move charge from anions to cations, so they compare only between sites with like neighbours, and to about 0.03 electron. A positive imbalance makes Vzz more positive, but uneven p orbitals, which aren't counted, often outweigh it.", "The gradient at Ir is less sure than the known error says.", "At Ba, Si and B, a coarser mesh of k-points may change the gradient by up to a quarter, or by 0.04 × 10²¹ V/m² where it is small.", "Where the asymmetry is near 1, Vzz's sign and axis say little."]}, "run_times": {"this_property": ["r²SCAN single point with electric field gradients (7 atoms, 2,700 k-points): 1.9 min on 4 vCPUs (Intel Xeon).", "r²SCAN single point with electric field gradients on a coarser k-mesh as a check (7 atoms, 1,176 k-points): 92 s on 4 vCPUs (Intel Xeon).", "r²SCAN single point (7 atoms, 640 k-points): 10 s on 16 vCPUs (AMD EPYC).", "Together these used 17 vCPU-minutes."]}}